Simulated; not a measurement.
{"formula": "TaN", "space_group": "P-62m", "property": "dilute substitutional solute", "of": {"solute": "Co"}, "method": {"name": "r²SCAN supercell, relaxed in a fixed cell and corrected for its strain", "program": "dft", "known_error": "In pure non-magnetic metals, plain r²SCAN missed 22 measured heats of solution by 0.13 eV on average and up to 0.5, 32 changes of volume by 0.6 Å³ and up to 3.8, with transition metals' the worst, and 18 bindings with a vacancy by 0.07 eV and up to 0.2, and all three heats at saturation were 0.3 to 0.7 eV too high; no compound was checked."}, "notes": ["One atom of Co took the place of one of Ta or N in a supercell of 72 atoms that repeats every 10.2 Å, and the atoms were relaxed in the fixed cell. Each of three unlike sites was calculated.", "No site between the atoms was calculated. Each relaxation kept its starting symmetry, so a lower form with less would have been missed. Zero-point motion and the entropy of vibrations are left out.", "An element's sites are numbered in the order in which the structure lists them.", "The values leave out spin–orbit coupling."], "values": {"replaces": "Ta", "site": ["Ta", "1a", 0, 0, 0], "heat_of_solution_from_its_element_eV": 1.63, "chemical_potential_of_the_replaced_atom_for_that_heat_from_its_element_eV": -1.69, "heat_of_solution_at_saturation_eV": 1.63, "change_of_volume_Å3_per_solute_atom": -2.8, "solute_moment_μB": 2.0}, "structure": {"cell": {"a": 5.201, "c": 2.908}, "sites": [["Ta", "1a", 0, 0, 0], ["Ta", "2d", "1/3", "2/3", 0.5], ["N", "3f", 0.3923, 0, 0]], "relaxed_in": "r²SCAN", "starting_structure": "a measured one from the Crystallography Open Database"}, "ground_state": {"method": "r²SCAN", "program": "dft", "energy_above_hull_meV_per_atom": 0, "magnetic_order": "none"}, "notes_on_the_results": {"notes": ["Its heat of solution on Ta1 is 1.63 eV, counted from ferromagnetic fcc Co (space group Fm-3m, lower in r²SCAN than its usual form). That is for the growth of the host that favours the solute most, with a chemical potential, counted from the element at 0 K, of −1.69 eV for Ta, in equilibrium with N₂ gas at 1000 K and 1 bar. It would be 2.09 eV on Ta2 and 4.82 eV on N, in the growth that favours each. None of the compounds of Co that were calculated would form first in that growth, so the heat at saturation is the same. The higher that is, the less dissolves. r²SCAN puts the magnetic metal Co too low in energy beside many of its compounds, so a heat that is counted from it may be some tenths of an eV too high, above all where the solute loses its moment.", "Relaxing moves the nearest atoms: 3 N by 0.05 Å inwards on average. By the cell's stress and the host's bulk modulus, each atom of Co would shrink the crystal by 2.8 Å³, or 24% of a mean atom's volume. The Co has a moment of 1.98 μB. A real solute's may fluctuate or be screened, which this calculation can't show, and its size and heat depend on it.", "The whole cell has a net moment of 2.9 μB."]}, "run_times": {"this_property": ["Choice of a supercell: 3 s on 16 vCPUs (Intel Xeon).", "r²SCAN single point, 3 runs (6 atoms, 2,592 k-points): 24 to 29 s each on 4 vCPUs (AMD EPYC), summing to 80 s.", "r²SCAN single point, 6 runs (72 atoms): from 71 s (3×3×3 k-mesh, spin-polarised) to 6.1 min (6×6×6 k-mesh, spin-polarised) on 16 vCPUs (AMD EPYC), summing to 19 min.", "r²SCAN relaxation in a fixed cell, 7 runs (72 atoms, 3×3×3 k-mesh): from 44 s (4 steps) to 2.5 min (11 steps) on 16 vCPUs (AMD EPYC), summing to 10 min.", "Together these used 8.0 vCPU-hours.", "Its runs, timed or not, include those on the perfect crystal, but not any shared ones behind its elements' energies and its competing phases."]}}